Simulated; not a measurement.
{"formula": "C2H5Cl", "space_group": "P2_1/c", "property": "spin–orbit splittings at the band edges", "method": {"name": "r²SCAN with spin–orbit coupling", "program": "dft", "known_error": "In our tests on 11 semiconductors with no atom heavier than tellurium, r²SCAN's split-off energies were typically 5% under the measured ones (in Carrier and Wei, arXiv:cond-mat/0403409), while its gaps are usually too narrow, and its spin splittings have had only one test against measurement (Sakano et al., arXiv:1205.3005)."}, "notes": ["The bands, and so the gap, were made self-consistent with spin–orbit coupling, with no atom moved.", "The crystal has an inversion, which with time reversal keeps every level twofold, so no band's spins are split.", "Coordinates of k are in the reciprocal axes of the conventional cell.", "The remaining notes are on the crystal's structure and ground state.", "In a crystal of molecules, the gap in r²SCAN+rVV10 was typically 35 to 45% narrower than by G₀W₀ in our tests."], "structure": {"cell": {"a": 5.221, "b": 9.58, "c": 7.629, "beta": 123.09}, "sites": [["C", "4e", 0.0109, 0.2447, 0.1648], ["C", "4e", 0.2017, 0.1323, 0.7912], ["H", "4e", 0.0638, 0.0473, 0.7915], ["H", "4e", 0.1017, 0.7019, 0.2613], ["H", "4e", 0.1646, 0.7241, 0.9943], ["H", "4e", 0.152, 0.1629, 0.1598], ["H", "4e", 0.3777, 0.1604, 0.9513], ["Cl", "4e", 0.4059, 0.059, 0.6814]], "relaxed_in": "r²SCAN+rVV10", "starting_structure": "a measured one from the Crystallography Open Database"}, "values": {"r²SCAN_gap_without_the_coupling_eV": 6.05, "r²SCAN_gap_with_the_coupling_eV": 6.04, "valence_top_at": "near k = (0.46, 0, −0.29)", "conduction_bottom_at": "zone-boundary point k = (0.5, 0, 0)", "valence_spin_splitting_meV": 0, "valence_spin_splitting_coefficient_α_eV_Å": 0, "conduction_spin_splitting_meV": 0, "conduction_spin_splitting_coefficient_α_eV_Å": 0}, "ground_state": {"method": "r²SCAN+rVV10", "program": "dft", "energy_above_hull_meV_per_atom": 45, "magnetic_order": "none"}, "notes_on_the_results": {"notes": ["Without the coupling, neither edge is a threefold level that lies clear of the other bands, so no split-off energy is given.", "The remaining notes are on the crystal's structure and ground state.", "Its volume ends 10% smaller than in the measured structure from which it began. The calculation leaves out thermal and zero-point expansion."]}, "run_times": {"this_property": ["r²SCAN single point (32 atoms, 36 k-points): 11 s on 4 vCPUs (Intel Xeon).", "r²SCAN single point (32 atoms, 126 k-points): 4 s on 16 vCPUs (AMD EPYC).", "r²SCAN single point with band energies, 3 runs (32 atoms, 36 k-points): from 3 s (bands at 10 k-points) to 11 s (bands at 96 k-points) on 16 vCPUs, summing to 24 s.", "r²SCAN+SOC single point with band energies (32 atoms, 36 k-points, with a search for the band edges over many further k-points): 6 s on 16 vCPUs (AMD EPYC).", "Together these used 9.8 vCPU-minutes."]}}